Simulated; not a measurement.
{"formula": "La4Ag2N", "space_group": "C2/m", "property": "plasma frequency and Fermi velocity", "method": {"name": "r²SCAN", "program": "The DFT code and BoltzTraP2 26.3.1", "known_error": "In our tests on 28 metals, its plasma frequencies missed the measured ones by 13% in the median and were mostly too high, most of all in the magnets Fe and FeSn, at 1.7 and 2.6 times the measured."}, "notes": ["BoltzTraP2 interpolated the bands from 850 irreducible k-points. The sums over the Fermi surface are at 300 K, without spin–orbit coupling. The plasma frequency is Drude's, unscreened. All electrons are taken to have one mean free path λ, which isn't calculated. Correlations that make electrons heavier are left out.", "These are the figures of the magnetic order that is given, and can change much with that order."], "caution": "The crystal's structure or ground state is in some doubt; see the notes after the results.", "values": {"plasma_frequency_eV": 2.52, "rms_fermi_velocity_1e5_m_per_s": 3.09, "resistivity_times_mean_free_path_1e-16_ohm_m2": 25.6, "lowest_plasma_frequency_eV": 2.32, "highest_plasma_frequency_eV": 2.83, "resistivity_times_mean_free_path_along_best_axis_1e-16_ohm_m2": 20.7, "resistivity_times_mean_free_path_along_worst_axis_1e-16_ohm_m2": 29.8, "spin_polarisation_of_current_percent": 0}, "structure": {"cell": {"a": 13.617, "b": 3.938, "c": 8.652, "beta": 125.29}, "sites": [["La", "4i", 0.0853, 0, 0.3485], ["La", "4i", 0.3548, 0, 0.9388], ["Ag", "4i", 0.375, 0, 0.33], ["N", "2a", 0, 0, 0]], "relaxed_in": "r²SCAN", "starting_structure": "a calculated one from the Alexandria database"}, "ground_state": {"method": "r²SCAN", "program": "dft", "energy_above_hull_meV_per_atom": 13, "magnetic_order": "ferromagnetic", "kind_of_order_is_decided_in_this_method": false}, "notes_on_the_results": {"notes": ["The plasma frequency is 2.83 eV at 9° from [10−1], 2.37 along b and 2.32 at 21° from [101], with a root mean square of 2.52.", "The resistivity times λ is 20.7 × 10⁻¹⁶ Ω m² at 2° from [10−1], 28.4 along b and 29.8 at 22° from the normal to the ab plane, with a harmonic mean of 25.6.", "The mean plasma frequency is 1.78 eV for the majority spin and 1.78 eV for the minority spin, which add in squares. In these sums the two spins have 0.29 and 0.40 states per eV and atom, with root-mean-square velocities of 3.38 and 2.87 × 10⁵ m/s. With one relaxation time, the current's spin polarisation is 0%.", "The remaining notes are on the crystal's structure and ground state.", "The magnetic order is undecided, since a rougher run with opposed spins, which are slight within the atomic spheres, ended near or below parallel spins and wasn't followed up. DFT often gives a metal weak moments that the real one lacks, so this one's may not be real."]}, "run_times": {"this_property": ["r²SCAN single point with band energies, 5 runs (7 atoms, 540 k-points, spin-polarised): from 32 s (bands at 320 k-points) to 64 s (bands at 850 k-points) on 16 vCPUs (AMD EPYC), summing to 3.9 min.", "BoltzTraP2, band interpolation and Boltzmann transport, 3 runs (7 atoms, 13 bands): from 3 s (119 irreducible k-points) to 7 s (850 irreducible k-points) on 4 vCPUs (AMD EPYC), summing to 14 s.", "Together these used 63 vCPU-minutes."]}}